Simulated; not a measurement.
{"defect": "a dangling bond on In, backed by two P and one O", "passivant": "F", "place": "0.3 Å into the InP from interface 2, the lower cation-terminated (001) face of InP under Al₂O₃", "stack": "Al₂O₃ on In-terminated InP(001)", "series": ["one dangling bond's passivants (at H122, a dangling bond on In, backed by two P and one O) in a stack of Al₂O₃ on In-terminated InP(001), by the passivant", "F on the dangling bonds in a stack of Al₂O₃ on In-terminated InP(001)"], "model": "The clean cell has 262 atoms and is 11.8 × 11.8 Å in the plane. It repeats 19 Å of InP and 13 Å of amorphous Al₂O₃, with no vacuum. The cell is a periodic stack of 19 Å of InP(001), at its own r²SCAN lattice in the plane, and 13 Å of amorphous Al₂O₃, of about 3.2 g/cm³. The channel's two faces have 34 In–O and 2 In–H bonds. The film has just enough oxygen to close every shell. The learned potentials NEP89 and PET-MAD melted the film and cooled it over about 140 ps, with restraints that kept the faces' chosen bonds, the layers and a small dipole, and kept it from crystallising. It was chosen from several such quenches for a clean gap and a weak field in the channel, in r²SCAN, as Al₂O₃ on cation-terminated In₀.₅Ga₀.₅As(001), whose elements were then changed. r²SCAN made and undid 12 defects in it, to let it settle, and relaxed its atoms and its period. A real interface has many local structures, and this is only one model. The disorder of so small a cell leaves a built-in field of about 0.5 V/nm in the film, in HSE06, which shifts its levels with depth.", "method": "Plane-wave PAW DFT in our DFT code, with waves that fade out about a cutoff of 510 eV and end at 561, the one k-point (¼, ¼, ¼) and 0.01 eV of Gaussian smearing. The meta-GGA r²SCAN and the screened hybrid HSE06 each relaxed all the atoms, at a fixed lattice. The learned potential PET-MAD, which knows no charge, relaxed 9 starts of the bare defect and 42 with the passivant, and proposed their forms. Rough neutral single points, and then the relaxed states' orbitals, suggested which charges could be stable with the Fermi level between about -1.3 and 2.9 eV on HSE06's scale below. No charge past ±4 was tried, nor past ±2 in a cell that differs from the clean one only by an O atom or an added H. r²SCAN relaxed the likeliest forms, and any that were built by rule, with the charge +1 or 0 when bare and +4, +3, +2 or 0 with the passivant. In each charge that the passivated one held, it also relaxed any new form among the lowest two that another learned potential found from those forms and 32 or more distortions. For the passivated defect that search had two rounds, whose starts and forms are counted together, repeats included. The second had more and other distortions, and handed up to twice as many forms to r²SCAN. HSE06 relaxed the lowest of them, and further starts. Each charge's lowest state was then solved again with a free spin and a search for lower electronic states. A charge counts only if it stays at the defect, and its periodic images are removed by this study's own solution of Komsa and Pasquarello's model for layered dielectrics. The single points are only of the charges that HSE06 holds. So small a cell can't show a shallow level. A layer's band edges are calculated apart, in the same functional on a k-mesh, and lined up by the potential at its inner atoms. They are the bulk material's, and lack a thin layer's confinement, though a monolayer's are those of the lone sheet. A crystal's have r²SCAN's shift from spin–orbit coupling, which nothing else has, and a glass's lie in the tails of its bands. No energy has vibrations or temperature.", "known_errors": "Against 10 measured activation energies of H₂'s reaction with dangling bonds and of the H's loss, with zero-point terms, HSE06 was 0.35 eV off on average (16% of their size). That missed our marks, but beat predicting no change between like cases. The others' mean misses were: HISS 0.36 eV (17%), r²SCAN 0.39 eV (18%). At the Si and Ge of a channel, its barriers counted from H₂ in the gas were on average 0.33 eV too low (21%), and its energies to free an H atom 0.48 eV too high (18%). Some of the measured barriers count from H₂ dissolved in the oxide, which could move that first error by 0.1 eV (6%) either way. Those are all in Si, SiGe, SiC or SiO₂, and no other material's, passivant's or step's energy was checked. r²SCAN's anharmonic X–H stretches were on average 2.6% from 12 measured ones, some of them on free surfaces. That failed our check, as it did no better between like cases than predicting no change. Against 10 measured levels of dangling bonds at Si and SiC under SiO₂, HSE06 was 0.58 eV off on average (28% of the gap). That failed our check, as it did no better between like cases than predicting no change. On Si its +1/0 levels were on average 0.31 eV too low (28%), and its 0/−1 levels 0.13 eV too high (12%). On SiC those of a C adatom over a second-layer C, which may not be the measured centre, were 2.01 eV too high (62%). Against 46 measured levels of main-group defects in bulk crystals, placed in the middle of such stacks' channels, HSE06 gave a value for 43, and was 0.13 eV off on average (7% of the gap). That missed our marks, but beat predicting no change between like cases. Against 24 measured levels of transition metals placed likewise, HSE06 was 0.18 eV off on average (13% of the gap). That passed our check. Against 9 measured levels in insulators, which are less surely assigned, HSE06 gave a value for 7, and was 0.54 eV off on average (8% of the insulator's calculated gap), mostly too low. That missed our marks, but beat predicting no change between like cases. Against 36 measured valence offsets at insulators, HSE06 was 0.73 eV off on average (36% of their size), mostly too low. That missed our marks, but beat predicting no change between like cases. HSE06's isotropic hyperfine couplings were a median of 22% from 9 measured ones. That missed our marks, but beat predicting no change between like cases. This stack's HSE06 barrier for electrons from the valence edge of InP into amorphous Al₂O₃, as a mean over its interfaces, is 0.16 eV (4%) over the median of 2 laboratories' measurements, which span 0.6 eV. A 4×4 k-mesh moved r²SCAN's formation energies of seven defects by up to 0.03 eV (about 1%) in a stack on Si that is 12 Å wide, and a Si vacancy's by 0.18 eV (about 5%) in one of 11 Å. The search for forms had one round unless the method says two, and it can miss a lower one, above all in a glass. After one round, a harder search put some charge over 0.1 eV lower in r²SCAN in 18 of 70 random defects, by 0.55 eV on average (19% of those formation energies) and up to 1.3. After two, a third round did so in 8 of 50 others, by 0.47 eV on average (23% of those formation energies) and up to 1.0. A state with fewer than two unpaired electrons had our DFT code's light search for lower electronic states, and its standard one lowered none of 180 such states. In 139 defects, VASP's r²SCAN levels on the same structures differed by 0.02 eV on average (0.8% of the first layer's HSE06 gap). In 73 cases drawn at random, a wider search from another seed found a passivated form over 0.1 eV lower in r²SCAN for 21, by up to 3.44 eV (74% of its binding energy). In 69 cases, VASP's r²SCAN binding energy on the same structures differed by 0.03 eV on average (0.5%).", "notes": ["The stack was built round an H atom at this site, so a larger passivant may have less room than one that was there as the insulator grew.", "In each charge the search preferred forms in which the passivant stays as a cap on that atom. One with other bonds can be lower.", "In HSE06 the passivant isn't only a cap, as it also bonds to other atoms: in charge 0, In5. Such a charge's energies aren't those of one bond.", "The lone interstitial: In HSE06's charge +1 it brings the new bonds P42–F263 and In53–F263. In HSE06's charge −1 it brings the new bonds In67–F263 and In70–F263.", "Where a charge has rebonded, that goes into its binding and reaction energies too.", "Bare: In HSE06's charge +1 every held start rebonded, so that the defect left the site at which it was made, or spread into the glass. A level to a charge that stayed includes that rearrangement, which needn't be undone when the carrier returns.", "Bare: At a level outside the gap of InP, one of the two charges would in time give its carrier to those bands. It stays at the defect here, since this thin cell's gap is wider or its own atoms hold it.", "With the passivant: Other charges were tried only in r²SCAN, which gave none that HSE06 took up. This cell can't show a shallow level."], "conventions": "Edges, levels and orbitals count from each functional's own valence edge of InP, where that layer comes nearest to the bare defect, though a lone interstitial inside that layer counts from the edge at its own place. A built-in field makes that edge vary with depth, which moves any energy that changes the charge. A binding energy is what it takes to remove the passivant, and a reaction energy is negative where passivation gives energy off. An energy at an edge or at mid-gap has the Fermi level there in InP, and each defect in its lowest held charge. Atoms keep their numbers in the clean stack, added ones follow those, and z runs across the layers. Each near atom is at its periodic image nearest the defect, so a bond may cross the cell's edge. An IAO charge is an atom's charge in our DFT code's intrinsic atomic orbitals.", "band_edges_eV": {"HSE06": {"InP": {"valence": 0.0, "conduction": 1.32}, "amorphous Al₂O₃": {"valence": -1.31, "conduction": 4.13}}, "HISS": {"InP": {"valence": 0.0, "conduction": 1.7}, "amorphous Al₂O₃": {"valence": -1.76, "conduction": 4.75}}, "TASK": {"InP": {"valence": 0.0, "conduction": 1.78}, "amorphous Al₂O₃": {"valence": -0.84, "conduction": 5.28}}, "r²SCAN": {"InP": {"valence": 0.0, "conduction": 1.0}, "amorphous Al₂O₃": {"valence": -0.76, "conduction": 3.61}}, "G₀W₀ from HSE06, in the bulk crystal, on HSE06's scale, with no like correction to the defect's levels": {"known_error": "G₀W₀'s edges aren't shown to be better than the hybrids'. It has no vertex terms or vibrations, its gap of Si is 1.41 eV, or 26% over the 1.12 measured at room temperature, and a start from r²SCAN made seven crystals' gaps 6 to 15% narrower.", "InP": {"valence": -0.57, "conduction": 0.9}}}, "binding_energy_eV": {"against a free F atom": {"with both in charge 0": {"HSE06": 5.47, "HISS": 5.71}, "at the valence edge": {"HSE06": 3.83, "HISS": 3.8, "r²SCAN": 4.41}, "at mid-gap": {"HSE06": 4.49, "HISS": 4.65, "r²SCAN": 4.91}, "at the conduction edge": {"HSE06": 5.15, "HISS": 5.5, "r²SCAN": 5.41}}, "against interstitial F, as found at one place 9.1 Å into the InP": {"at the valence edge, where HSE06 gives that the charge +1": {"HSE06": 0.85, "r²SCAN": 1.45}, "at mid-gap, where HSE06 gives that the charge −1": {"HSE06": 1.54, "r²SCAN": 1.45}, "at the conduction edge, where HSE06 gives that the charge −1": {"HSE06": 1.54, "r²SCAN": 1.45}}}, "reaction_energy_at_mid-gap_eV": {"exchanging atoms with F₂ molecules": {"HSE06": -3.71, "HISS": -4.0, "r²SCAN": -4.06}, "from HF, giving off 1/2 H₂": {"HSE06": -0.81, "HISS": -0.96, "r²SCAN": -1.24}}, "effect on the gap of InP": {"bare, it has the charge +1 across the gap, as a fixed charge or an ionised donor; with the passivant, it is neutral across the gap": ["HSE06", "HISS", "r²SCAN"]}, "lowest_held_charges_as_the_Fermi_level_rises_through_that_gap": {"bare": {"HSE06": ["+1"], "HISS": ["+1"], "TASK": ["+1", "0", "−1"], "r²SCAN": ["+1"]}, "passivated": {"HSE06": ["0"], "HISS": ["0"], "r²SCAN": ["0"]}}, "charge_transition_levels_eV": {"bare": {"+1/0, which are never the lowest together in HSE06": {"HSE06": 1.64, "HISS": 1.91, "TASK": 1.36}, "+1/−1": {"HSE06": 1.6, "HISS": 1.91, "TASK": 1.46}, "0/−1, which are never the lowest together in HSE06": {"HSE06": 1.57, "HISS": 1.92, "TASK": 1.55}}, "passivated": "No deep level was found."}, "agreement_of_the_functionals": {"spread_of_the_binding_energy_at_mid-gap": "0.42 eV, or 9% of HSE06's binding energy", "all_give_the_reaction_with_the_elements_one_sign": true, "all_give_one_effect_on_the_gap": true}, "bare_at_mid-gap_in_HSE06": [{"charge": "+1", "net_spin_moment_mu_B": 0, "atoms": [{"atom": "In2", "bonds_angstrom": {"O118": 2.091, "O121": 2.255, "P9": 2.524, "P10": 2.599}, "bond_angles_degrees": [75.9, 86.0, 103.3, 113.9, 120.5, 147.3], "iao_charge": 0.81, "iao_charge_in_the_clean_stack": 0.62}, {"atom": "In1", "bonds_angstrom": {"O119": 2.056, "O251": 2.12, "P16": 2.565, "P9": 2.567}, "bond_angles_degrees": [82.1, 99.3, 105.7, 109.1, 111.8, 143.7], "iao_charge": 0.88, "iao_charge_in_the_clean_stack": 0.93}, {"atom": "O121", "bonds_angstrom": {"Al258": 1.804, "Al197": 1.807, "In2": 2.255}, "bond_angles_degrees": [89.7, 120.2, 126.7], "iao_charge": -0.87, "iao_charge_in_the_clean_stack": -0.89}], "new_bonds_angstrom": {"In2–O121": 2.26}, "broken_bonds_angstrom": {"In1–O121": 3.06}, "largest_move_of_a_host_atom_angstrom": {"within 5 Å": 0.46, "beyond": 0.31}, "included_correction_for_periodic_images_eV": 0.05}], "passivated_in_HSE06": [{"charge": "0", "net_spin_moment_mu_B": 0, "atoms": [{"atom": "F263", "bonds_angstrom": {"In2": 2.163, "In5": 2.217}, "bond_angles_degrees": [152.6], "iao_charge": -0.56}, {"atom": "In2", "bonds_angstrom": {"O118": 2.036, "F263": 2.163, "P9": 2.501, "P10": 2.522}, "bond_angles_degrees": [94.3, 96.3, 104.2, 112.2, 125.1, 125.7], "iao_charge": 0.86, "iao_charge_in_the_clean_stack": 0.62}, {"atom": "O126", "bonds_angstrom": {"Al213": 1.756, "In6": 2.085, "In1": 2.354}, "bond_angles_degrees": [90.4, 129.5, 138.5], "iao_charge": -0.86, "iao_charge_in_the_clean_stack": -0.85}, {"atom": "Al197", "bonds_angstrom": {"O118": 1.716, "O121": 1.785, "O249": 1.806, "O227": 1.83}, "bond_angles_degrees": [97.6, 103.2, 107.8, 110.2, 112.3, 124.8], "iao_charge": 1.31, "iao_charge_in_the_clean_stack": 1.29}, {"atom": "O249", "bonds_angstrom": {"Al197": 1.806, "Al142": 1.837, "Al148": 1.876}, "bond_angles_degrees": [97.6, 115.4, 145.5], "iao_charge": -0.9, "iao_charge_in_the_clean_stack": -0.92}, {"atom": "Al258", "bonds_angstrom": {"O121": 1.744, "O236": 1.766, "O262": 1.772, "O156": 1.796}, "bond_angles_degrees": [87.4, 103.8, 105.3, 110.5, 117.7, 128.5], "iao_charge": 1.35, "iao_charge_in_the_clean_stack": 1.3}], "new_bonds_angstrom": {"In1–O126": 2.35, "In2–F263": 2.16, "In5–F263": 2.22, "Al197–O249": 1.81}, "broken_bonds_angstrom": {"O126–Al197": 3.42, "O249–Al258": 2.57}, "largest_move_of_a_host_atom_angstrom": {"within 5 Å": 1.24, "beyond": 0.18}, "included_correction_for_periodic_images_eV": 0.0, "near_atoms_angstrom": {"F263": [0.73, -0.73, -0.32], "In2": [-0.73, 0.73, 0.32], "O118": [-2.02, 1.74, -0.89], "P10": [1.0, 2.26, 1.35], "P9": [-2.18, -0.86, 1.59], "O121": [-2.09, -0.93, -1.84], "In5": [2.29, -2.25, 0.06], "Al197": [-2.38, 0.78, -2.27], "Al258": [-0.95, -1.57, -2.99], "O262": [0.71, -1.03, -3.32], "O249": [-1.12, 0.93, -3.55], "In1": [-3.28, -2.25, -0.29], "Al142": [0.62, 0.58, -4.0], "P13": [3.8, -0.72, 1.44], "P12": [0.94, -3.64, 1.74], "O236": [-0.28, -3.18, -2.67], "O125": [2.43, -2.76, -1.96], "Al190": [1.4, -2.8, -3.44], "In20": [-0.6, 3.59, 2.92], "In17": [-3.66, 0.73, 2.9], "O227": [-3.89, 1.41, -3.09], "O156": [-1.7, -1.68, -4.62], "O126": [-5.08, -0.91, -1.0], "In6": [5.39, 0.46, -0.19], "Al148": [-1.49, 2.18, -4.9], "Al213": [-5.18, -1.82, -2.5]}}], "higher_forms_with_the_passivant": {"charge 0": {"r²SCAN": [{"eV_higher": 0.2, "net_spin_moment_mu_B": 0, "new_bonds_angstrom": {"In2–O121": 2.33, "In2–F263": 2.21, "In5–F263": 2.21}, "broken_bonds_angstrom": {"In1–O121": 2.75}}, {"eV_higher": 0.38, "net_spin_moment_mu_B": 0, "new_bonds_angstrom": {"In2–F263": 2.09, "Al258–F263": 2.04}}]}}, "charges_tried_and_not_held_with_the_passivant": {"r²SCAN": {"+4": "a hole lay in the stack's own filled states, wholly or in part", "+3": "a hole lay in the stack's own filled states, wholly or in part", "+2": "a hole lay in the stack's own filled states, wholly or in part"}}, "run_times": ["r²SCAN relaxation in our DFT code, 27 runs (261 to 263 atoms): 101 to 813 s each on 16 vCPUs (AMD EPYC, Intel Xeon, Intel Xeon 6975P-C).", "search of the defect's forms with the learned potential PET-MAD, 5 runs (261 to 263 atoms): 156 to 404 s each on 16 vCPUs (AMD EPYC, Intel Xeon).", "r²SCAN single point with a search for lower states in our DFT code, 6 runs (261 to 263 atoms): 168 to 933 s each on 16 vCPUs (AMD EPYC, Intel Xeon, Intel Xeon 6975P-C).", "r²SCAN rough single points on the proposed forms in our DFT code, 7 runs (261 to 263 atoms): 28 to 246 s each on 16 vCPUs (AMD EPYC, AMD EPYC 9755, Intel Xeon, Intel Xeon 6975P-C).", "HSE06 relaxation in our DFT code, 8 runs (261 to 263 atoms): 188 to 977 s each on 32 vCPUs (AMD EPYC, AMD EPYC 9755, Intel Xeon).", "HSE06 single point with a search for lower states in our DFT code (262 atoms): 54 s on one H200.", "HSE06 relaxation in our DFT code, 2 runs (261 to 262 atoms): 18 to 44 s each on one H100.", "HSE06 single point with a search for lower states in our DFT code, 4 runs (261 to 262 atoms): 46 to 58 s each on one H100.", "HISS single point with a search for lower states in our DFT code, 4 runs (261 to 262 atoms): 61 to 66 s each on one H100.", "HISS single point with a search for lower states in our DFT code (262 atoms): 61 s on one H200.", "TASK single point with a search for lower states in our DFT code, 3 runs (261 atoms): 14 to 18 s each on one H100.", "TASK single point with a search for lower states in our DFT code (262 atoms): 163 s on 16 vCPUs (AMD EPYC).", "r²SCAN relaxation in our DFT code, 8 runs (262 atoms): 12 to 39 s each on one H100.", "relaxations with a learned potential, and not DFT, 7 runs (262 to 263 atoms): 3 to 13 s each on one shared H100.", "r²SCAN single point with a search for lower states in our DFT code (262 atoms): 14 s on one H100.", "HSE06 single point with a search for lower states in our DFT code, 3 runs (263 atoms): 778 to 1,712 s each on 32 vCPUs (AMD EPYC, Intel Xeon)."]}